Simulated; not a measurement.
{"formula": "CsBrO3", "space_group": "R3m", "property": "band gap under pressure", "method": {"name": "r²SCAN, from cells of slightly less and more volume with the shape and atoms relaxed, at 0 K", "program": "dft", "known_error": "In our tests of r²SCAN on nine mostly stiff crystals without moments, the gap's dE/d ln V was on average 1.0 eV from the measured one and its dE/dP 7 meV per GPa, though a soft crystal's error per GPa can be many times that."}, "notes": ["The remaining notes are on the crystal's structure and ground state.", "The gap in r²SCAN is typically 20 to 30% too narrow, by our tests."], "values": {"gap_slope_with_pressure_meV_per_GPa": -124, "gap_slope_with_log_volume_eV": 2.4, "least_direct_gap_slope_with_log_volume_eV": 2.4, "hydrostatic_bulk_modulus_GPa": 19.3}, "structure": {"cell": {"a": 6.514, "c": 8.23}, "sites": [["Cs", "3a", 0, 0, 0], ["Br", "3a", 0, 0, 0.468], ["O", "9b", 0.1344, 0.8656, 0.3848]], "relaxed_in": "r²SCAN", "starting_structure": "a calculated one from the Materials Project"}, "ground_state": {"method": "r²SCAN", "program": "dft", "energy_above_hull_meV_per_atom": 135, "band_gap_eV": 4.59, "magnetic_order": "none"}, "notes_on_the_results": {"notes": ["With 2% less and more volume (steps of 0.02 in ln V), and the shape and atoms relaxed, the pressure changes by +0.41 and −0.36 GPa, which is a bulk modulus of 19.3 GPa. Each 1% of volume changes a by 0.26% and c by 0.48%.", "The r²SCAN gap changes by −49 meV when squeezed and by +47 meV when stretched, so dE/d ln V is 2.40 eV and dE/dP is −123.8 meV per GPa.", "The gap stays direct, so the least direct gap has nearly the same slope."]}, "run_times": {"this_property": ["r²SCAN relaxation in a fixed cell, 5 runs (5 atoms, 500 k-points): from 11 s (1 step) to 20 s (5 steps) on 4 vCPUs (AMD EPYC), summing to 81 s.", "r²SCAN single point with band energies, 3 runs (5 atoms, 108 k-points, bands at 43 k-points): 7 to 8 s each on 4 vCPUs (AMD EPYC), summing to 23 s.", "Together these used 6.9 vCPU-minutes."]}}